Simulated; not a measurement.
{"formula": "Y6InSe3S2", "space_group": "C2/m", "property": "plasma frequency and Fermi velocity", "method": {"name": "r²SCAN", "program": "The DFT code and BoltzTraP2 26.3.1", "known_error": "In our tests on 28 metals, its plasma frequencies missed the measured ones by 13% in the median and were mostly too high, most of all in the magnets Fe and FeSn, at 1.7 and 2.6 times the measured."}, "notes": ["BoltzTraP2 interpolated the bands from 4521 irreducible k-points. The sums over the Fermi surface are at 300 K, without spin–orbit coupling. The plasma frequency is Drude's, unscreened. All electrons are taken to have one mean free path λ, which isn't calculated. Correlations that make electrons heavier are left out."], "values": {"plasma_frequency_eV": 3.35, "rms_fermi_velocity_1e5_m_per_s": 4.9, "resistivity_times_mean_free_path_1e-16_ohm_m2": 23.4, "lowest_plasma_frequency_eV": 2.47, "highest_plasma_frequency_eV": 3.74, "resistivity_times_mean_free_path_along_best_axis_1e-16_ohm_m2": 19.5, "resistivity_times_mean_free_path_along_worst_axis_1e-16_ohm_m2": 36.8}, "structure": {"cell": {"a": 17.891, "b": 4.007, "c": 8.304, "beta": 104.03}, "sites": [["Y", "4i", 0.1691, 0, 0.1002], ["Y", "4i", 0.1722, 0, 0.572], ["Y", "4i", 0.4953, 0, 0.7391], ["In", "2a", 0, 0, 0], ["Se", "2c", 0, 0, 0.5], ["Se", "4i", 0.3335, 0, 0.1699], ["S", "4i", 0.331, 0, 0.6625]], "relaxed_in": "r²SCAN", "starting_structure": "a calculated one from the Alexandria database"}, "ground_state": {"method": "r²SCAN", "program": "dft", "energy_above_hull_meV_per_atom": 48, "magnetic_order": "none"}, "notes_on_the_results": {"notes": ["The plasma frequency is 3.74 eV at 11° from the normal to the bc plane, 3.68 along b and 2.47 at 11° from c, with a root mean square of 3.35. On their own k-mesh, these sums have 0.43 states per eV and atom at the Fermi level.", "The resistivity times λ is 19.5 × 10⁻¹⁶ Ω m² along b, 20.1 at 16° from the normal to the bc plane and 36.8 at 16° from c, with a harmonic mean of 23.4."]}, "run_times": {"this_property": ["r²SCAN single point with band energies, 11 runs (12 atoms, 160 k-points): from 12 s (bands at 320 k-points) to 81 s (bands at 1,507 k-points) on 16 vCPUs, summing to 6.4 min.", "BoltzTraP2, band interpolation and Boltzmann transport, 4 runs (12 atoms, 5 bands): from 3 s (85 irreducible k-points) to 9 s (1,453 irreducible k-points) on 4 vCPUs (AMD EPYC), summing to 20 s.", "BoltzTraP2, band interpolation and Boltzmann transport (12 atoms, 5 bands, 4,521 irreducible k-points): 76 s on 32 vCPUs (AMD EPYC).", "Together these used 2.4 vCPU-hours."]}}